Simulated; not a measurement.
{"formula": "PaRuAsH", "space_group": "P4/nmm", "property": "Bader charges", "method": {"name": "r²SCAN, with Bader's analysis of the density", "program": "our DFT code", "known_error": "In our tests on over 100 crystals, our DFT code's and VASP's mean charges of an element differed by 0.01 e in the median, and by about 0.3 e at most, in perchlorates, where our DFT code's match a calculation with all the electrons."}, "notes": ["A Bader charge is not an oxidation state: in a salt it's usually smaller, and in an alloy it also counts how the atoms share the space.", "Our own script averages the atoms' charges, and gives any maximum of the density on a bond between two like atoms of a non-metal or metalloid to those atoms.", "Electrons between the atoms, as in an electride, count as an atom's unless the density has a maximum there.", "The values leave out spin–orbit coupling.", "The remaining notes are on the crystal's structure and ground state.", "Few compounds of Pa have been made, so a missing competing phase is likelier than usual.", "DFT can miss strong correlation in the 5f bands of protactinium, so the real states at the Fermi level may be quite different."], "structure": {"origin_choice": 2, "cell": {"a": 4.119, "c": 6.863}, "sites": [["Pa", "2c", 0.25, 0.25, 0.3258], ["Ru", "2a", 0.75, 0.25, 0], ["As", "2c", 0.25, 0.25, 0.7896], ["H", "2b", 0.75, 0.25, 0.5]], "relaxed_in": "r²SCAN", "starting_structure": "a calculated one from the Alexandria database"}, "values": {"mean_charges_e": {"Pa": 1.74, "Ru": -0.43, "As": -0.69, "H": -0.62}, "mean_basin_volumes_Å3": {"Pa": 19.1, "Ru": 15.8, "As": 17.3, "H": 6.0}}, "ground_state": {"method": "r²SCAN", "program": "our DFT code", "energy_above_hull_meV_per_atom": 0, "magnetic_order": "none"}, "run_times": {"this_property": ["Our DFT code, r²SCAN single point with Bader charges (8 atoms, 720 k-points): 31 s on 4 vCPUs (Intel Xeon)."]}}